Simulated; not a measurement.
{"series": "recombinative desorption, as the cover of the other sites changes (reaction: F* + H* → HF(g); crystal: Ge; face: (001)-2×1; at facing atoms of two dimer rows (Ge–F and Ge–H))", "what_changes": "the cover of the other sites", "about": "These values are gathered from the members' own records, and the series may have further members that aren't given here. A pair of members is compared in the methods that have both. The methods disagree on it if two put it in opposite orders, each by more than any stated margin, and it's otherwise too close to tell if one is within that margin. Signs are counted likewise. A percentage is null where the mean size is within the margin. Agreement between methods doesn't show that they're right.", "quantities": [{"quantity": "the barrier from the lowest earlier minimum on the surface to the saddle, in eV", "methods_and_checks": [{"for": ["H"], "about": "Plane-wave PAW DFT on slabs in the DFT code, with no zero-point terms. A learned potential proposed the structures, r²SCAN+rVV10 converged them, and any other method is a single point on those. This sort of step missed our check against measurements. Against 6 measured barriers to the desorption of H₂ from Si, Ge and diamond, and of HCl and HBr from Ge, with zero-point terms added and the lowest of our mechanisms for each, r²SCAN+rVV10 was off by 0.33 eV on average (15% of their mean size), and too high in 4. On the same structures the error was 0.34 eV (15%) in HSE06-D3(BJ), 0.43 eV (19%) in rev-vdW-DF2, 0.49 eV (21%) in RPBE. Of 8 differences over 0.3 eV between those cases, r²SCAN+rVV10 had the right sign in 8, and was off by 0.63 eV (39%) on average. Most of the references rest on desorption peaks with an assumed prefactor, and are uncertain by about 15%. The largest misses, on diamond, are each for one mechanism. RPBE has no dispersion term, so can put a state that dispersion binds, as it does a large adsorbed molecule, far too high. The methods' agreement is therefore also counted without it. A value “on a cluster” is a hybrid's on the slab, corrected to the named method on a cluster that is cut from it, and so isn't independent of that hybrid's."}, {"for": ["none"], "about": "Plane-wave PAW DFT on slabs in the DFT code, with no zero-point terms. A learned potential proposed the structures, r²SCAN+rVV10 converged them, and any other method is a single point on those. This sort of step missed our check against measurements. Against 6 measured barriers to the desorption of H₂ from Si, Ge and diamond, and of HCl and HBr from Ge, with zero-point terms added and the lowest of our mechanisms for each, r²SCAN+rVV10 was off by 0.33 eV on average (15% of their mean size), and too high in 4. On the same structures the error was 0.34 eV (15%) in HSE06-D3(BJ), 0.43 eV (19%) in rev-vdW-DF2, 0.49 eV (21%) in RPBE. Of 8 differences over 0.3 eV between those cases, r²SCAN+rVV10 had the right sign in 8, and was off by 0.63 eV (39%) on average. Most of the references rest on desorption peaks with an assumed prefactor, and are uncertain by about 15%. The largest misses, on diamond, are each for one mechanism. RPBE has no dispersion term, so can put a state that dispersion binds, as it does a large adsorbed molecule, far too high. The methods' agreement is therefore also counted without it."}], "members": [{"member": "H", "note": "Its own record lists a doubt.", "r²SCAN+rVV10": 2.2, "HSE06-D3(BJ)": 2.26, "rev-vdW-DF2": 1.78, "RPBE": 1.87, "ωB97M-V on a cluster": 2.47}, {"member": "none", "r²SCAN+rVV10": 1.79, "HSE06-D3(BJ)": 1.82, "rev-vdW-DF2": 1.44, "RPBE": 1.52}], "agreement": {"margin": 0.03, "all methods but RPBE and ωB97M-V on a cluster": {"on_each_member's_sign": {"agree": 2, "disagree": 0}, "on_each_pair's_order": {"agree": 1, "disagree": 0}}, "all methods": {"on_each_member's_sign": {"agree": 2, "disagree": 0}, "on_each_pair's_order": {"agree": 1, "disagree": 0}}, "HSE06-D3(BJ) against r²SCAN+rVV10": {"on_each_member's_sign": {"agree": 2, "disagree": 0}, "on_each_pair's_order": {"agree": 1, "disagree": 0}, "mean_difference": 0.045, "mean_absolute_difference_as_percent_of_the_mean_size": 2.3, "mean_absolute_difference_in_changes_between_members_as_percent_of_their_mean_size": 7.3}, "rev-vdW-DF2 against r²SCAN+rVV10": {"on_each_member's_sign": {"agree": 2, "disagree": 0}, "on_each_pair's_order": {"agree": 1, "disagree": 0}, "mean_difference": -0.385, "mean_absolute_difference_as_percent_of_the_mean_size": 19.3, "mean_absolute_difference_in_changes_between_members_as_percent_of_their_mean_size": 17.1}, "RPBE against r²SCAN+rVV10": {"on_each_member's_sign": {"agree": 2, "disagree": 0}, "on_each_pair's_order": {"agree": 1, "disagree": 0}, "mean_difference": -0.3, "mean_absolute_difference_as_percent_of_the_mean_size": 15.0, "mean_absolute_difference_in_changes_between_members_as_percent_of_their_mean_size": 14.6}}}, {"quantity": "the largest rise on the whole way from the reactants to the products, any desorption included, in eV", "methods_and_checks": [{"for": ["H"], "about": "Plane-wave PAW DFT on slabs in the DFT code, with no zero-point terms. A learned potential proposed the structures, r²SCAN+rVV10 converged them, and any other method is a single point on those. This sort of step missed our check against measurements. Against 6 measured barriers to the desorption of H₂ from Si, Ge and diamond, and of HCl and HBr from Ge, with zero-point terms added and the lowest of our mechanisms for each, r²SCAN+rVV10 was off by 0.33 eV on average (15% of their mean size), and too high in 4. On the same structures the error was 0.34 eV (15%) in HSE06-D3(BJ), 0.43 eV (19%) in rev-vdW-DF2, 0.49 eV (21%) in RPBE. Of 8 differences over 0.3 eV between those cases, r²SCAN+rVV10 had the right sign in 8, and was off by 0.63 eV (39%) on average. Most of the references rest on desorption peaks with an assumed prefactor, and are uncertain by about 15%. The largest misses, on diamond, are each for one mechanism. RPBE has no dispersion term, so can put a state that dispersion binds, as it does a large adsorbed molecule, far too high. The methods' agreement is therefore also counted without it. A value “on a cluster” is a hybrid's on the slab, corrected to the named method on a cluster that is cut from it, and so isn't independent of that hybrid's."}, {"for": ["none"], "about": "Plane-wave PAW DFT on slabs in the DFT code, with no zero-point terms. A learned potential proposed the structures, r²SCAN+rVV10 converged them, and any other method is a single point on those. This sort of step missed our check against measurements. Against 6 measured barriers to the desorption of H₂ from Si, Ge and diamond, and of HCl and HBr from Ge, with zero-point terms added and the lowest of our mechanisms for each, r²SCAN+rVV10 was off by 0.33 eV on average (15% of their mean size), and too high in 4. On the same structures the error was 0.34 eV (15%) in HSE06-D3(BJ), 0.43 eV (19%) in rev-vdW-DF2, 0.49 eV (21%) in RPBE. Of 8 differences over 0.3 eV between those cases, r²SCAN+rVV10 had the right sign in 8, and was off by 0.63 eV (39%) on average. Most of the references rest on desorption peaks with an assumed prefactor, and are uncertain by about 15%. The largest misses, on diamond, are each for one mechanism. RPBE has no dispersion term, so can put a state that dispersion binds, as it does a large adsorbed molecule, far too high. The methods' agreement is therefore also counted without it."}], "members": [{"member": "H", "note": "Its own record lists a doubt.", "r²SCAN+rVV10": 2.2, "HSE06-D3(BJ)": 2.26, "rev-vdW-DF2": 1.86, "RPBE": 1.87, "ωB97M-V on a cluster": 2.47}, {"member": "none", "r²SCAN+rVV10": 1.79, "HSE06-D3(BJ)": 1.82, "rev-vdW-DF2": 1.44, "RPBE": 1.52}], "agreement": {"margin": 0.03, "all methods but RPBE and ωB97M-V on a cluster": {"on_each_member's_sign": {"agree": 2, "disagree": 0}, "on_each_pair's_order": {"agree": 1, "disagree": 0}}, "all methods": {"on_each_member's_sign": {"agree": 2, "disagree": 0}, "on_each_pair's_order": {"agree": 1, "disagree": 0}}, "HSE06-D3(BJ) against r²SCAN+rVV10": {"on_each_member's_sign": {"agree": 2, "disagree": 0}, "on_each_pair's_order": {"agree": 1, "disagree": 0}, "mean_difference": 0.045, "mean_absolute_difference_as_percent_of_the_mean_size": 2.3, "mean_absolute_difference_in_changes_between_members_as_percent_of_their_mean_size": 7.3}, "rev-vdW-DF2 against r²SCAN+rVV10": {"on_each_member's_sign": {"agree": 2, "disagree": 0}, "on_each_pair's_order": {"agree": 1, "disagree": 0}, "mean_difference": -0.345, "mean_absolute_difference_as_percent_of_the_mean_size": 17.3, "mean_absolute_difference_in_changes_between_members_as_percent_of_their_mean_size": 2.4}, "RPBE against r²SCAN+rVV10": {"on_each_member's_sign": {"agree": 2, "disagree": 0}, "on_each_pair's_order": {"agree": 1, "disagree": 0}, "mean_difference": -0.3, "mean_absolute_difference_as_percent_of_the_mean_size": 15.0, "mean_absolute_difference_in_changes_between_members_as_percent_of_their_mean_size": 14.6}}}, {"quantity": "the reaction energy, in eV", "methods_and_checks": [{"for": ["H"], "about": "Plane-wave PAW DFT on slabs in the DFT code, with no zero-point terms. A learned potential proposed the structures, r²SCAN+rVV10 converged them, and any other method is a single point on those. This sort of step missed our check against measurements. Against 6 measured barriers to the desorption of H₂ from Si, Ge and diamond, and of HCl and HBr from Ge, with zero-point terms added and the lowest of our mechanisms for each, r²SCAN+rVV10 was off by 0.33 eV on average (15% of their mean size), and too high in 4. On the same structures the error was 0.34 eV (15%) in HSE06-D3(BJ), 0.43 eV (19%) in rev-vdW-DF2, 0.49 eV (21%) in RPBE. Of 8 differences over 0.3 eV between those cases, r²SCAN+rVV10 had the right sign in 8, and was off by 0.63 eV (39%) on average. Most of the references rest on desorption peaks with an assumed prefactor, and are uncertain by about 15%. The largest misses, on diamond, are each for one mechanism. RPBE has no dispersion term, so can put a state that dispersion binds, as it does a large adsorbed molecule, far too high. The methods' agreement is therefore also counted without it. A value “on a cluster” is a hybrid's on the slab, corrected to the named method on a cluster that is cut from it, and so isn't independent of that hybrid's."}, {"for": ["none"], "about": "Plane-wave PAW DFT on slabs in the DFT code, with no zero-point terms. A learned potential proposed the structures, r²SCAN+rVV10 converged them, and any other method is a single point on those. This sort of step missed our check against measurements. Against 6 measured barriers to the desorption of H₂ from Si, Ge and diamond, and of HCl and HBr from Ge, with zero-point terms added and the lowest of our mechanisms for each, r²SCAN+rVV10 was off by 0.33 eV on average (15% of their mean size), and too high in 4. On the same structures the error was 0.34 eV (15%) in HSE06-D3(BJ), 0.43 eV (19%) in rev-vdW-DF2, 0.49 eV (21%) in RPBE. Of 8 differences over 0.3 eV between those cases, r²SCAN+rVV10 had the right sign in 8, and was off by 0.63 eV (39%) on average. Most of the references rest on desorption peaks with an assumed prefactor, and are uncertain by about 15%. The largest misses, on diamond, are each for one mechanism. RPBE has no dispersion term, so can put a state that dispersion binds, as it does a large adsorbed molecule, far too high. The methods' agreement is therefore also counted without it."}], "members": [{"member": "H", "note": "Its own record lists a doubt.", "r²SCAN+rVV10": 2.08, "HSE06-D3(BJ)": 1.97, "rev-vdW-DF2": 1.86, "RPBE": 1.64}, {"member": "none", "r²SCAN+rVV10": 1.32, "HSE06-D3(BJ)": 1.08, "rev-vdW-DF2": 0.98, "RPBE": 0.74}], "agreement": {"margin": 0.03, "all methods but RPBE": {"on_each_member's_sign": {"agree": 2, "disagree": 0}, "on_each_pair's_order": {"agree": 1, "disagree": 0}}, "all methods": {"on_each_member's_sign": {"agree": 2, "disagree": 0}, "on_each_pair's_order": {"agree": 1, "disagree": 0}}, "HSE06-D3(BJ) against r²SCAN+rVV10": {"on_each_member's_sign": {"agree": 2, "disagree": 0}, "on_each_pair's_order": {"agree": 1, "disagree": 0}, "mean_difference": -0.175, "mean_absolute_difference_as_percent_of_the_mean_size": 10.3, "mean_absolute_difference_in_changes_between_members_as_percent_of_their_mean_size": 17.1}, "rev-vdW-DF2 against r²SCAN+rVV10": {"on_each_member's_sign": {"agree": 2, "disagree": 0}, "on_each_pair's_order": {"agree": 1, "disagree": 0}, "mean_difference": -0.28, "mean_absolute_difference_as_percent_of_the_mean_size": 16.5, "mean_absolute_difference_in_changes_between_members_as_percent_of_their_mean_size": 15.8}, "RPBE against r²SCAN+rVV10": {"on_each_member's_sign": {"agree": 2, "disagree": 0}, "on_each_pair's_order": {"agree": 1, "disagree": 0}, "mean_difference": -0.51, "mean_absolute_difference_as_percent_of_the_mean_size": 30.0, "mean_absolute_difference_in_changes_between_members_as_percent_of_their_mean_size": 18.4}}}]}